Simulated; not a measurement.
{"formula": "MnZrF6", "space_group": "Fm-3m", "property": "magnetic ordering temperature, exchange couplings and magnons", "method": {"name": "r²SCAN+U (U = 1.7 eV on Mn) fit to collinear orders' energies, with a classical Monte Carlo", "program": "The DFT code and UppASD 6.0.2", "known_error": "On oxides and fluorides with a U it was mostly too low, and came within a quarter of the measured ordering temperature for 7 of 9 in our first test but only 1 of 11 in a second, where it gave 0.1 to 2 times the measured one, and it was far too high for a ferromagnetic iodide."}, "notes": ["The couplings are from the energies of collinear orders, with the relaxed crystal held. 10 runs were made, in cells of up to 32 atoms. The k-meshes have 16 to 36 points.", "The Curie–Weiss temperature is much rougher than an ordering temperature, and can have the wrong sign where couplings compete.", "A coupling's neighbours are the number of such pairs that an atom of its first site has, on average.", "With the same couplings, quantum spins S would have mean-field and Curie–Weiss temperatures (S + 1)/S times as large as these classical ones.", "With a U the couplings and magnons may still be too strong. Classical spins order too low, which can hide that in the temperature.", "The remaining notes are on the crystal's structure and ground state.", "In our tests on five chlorides and bromides, the gap in r²SCAN with a U was up to 1.5 eV too narrow. We have tested no fluoride, whose gap may be several eV too narrow.", "r²SCAN+U can choose the wrong magnetic order, or give one to a crystal that really has none."], "caution": "Some of these results are doubtful; see the notes after them.", "values": {"neel_temperature_K": 2.1, "mean_field_temperature_K": 3.0, "curie_weiss_temperature_K": -5.1, "model_keeps_the_order": true, "magnon_bandwidth_meV": 0.42, "mean_spins_with_what_they_induce_μB": {"Mn": 5.0}, "chief_couplings": [{"pair": "Mn–Mn", "distance_Å": 5.83, "neighbours": 12, "spins": "half opposed", "J_meV": -0.05}, {"pair": "Mn–Mn", "distance_Å": 8.25, "neighbours": 6, "spins": "opposed", "J_meV": -0.13}]}, "structure": {"cell": {"a": 8.249}, "sites": [["Mn", "4a", 0, 0, 0], ["Zr", "4b", 0.5, 0.5, 0.5], ["F", "24e", 0.2559, 0, 0]], "relaxed_in": "r²SCAN+U (U = 1.7 eV on Mn)", "starting_structure": "a calculated one from the Materials Project"}, "ground_state": {"method": "r²SCAN+U", "program": "dft", "energy_above_hull_meV_per_atom": 17, "magnetic_order": "antiferromagnetic"}, "notes_on_the_results": {"notes": ["They are fitted to E = −Σ J e·e over pairs of unit vectors, so a positive J favours parallel spins. There are 2 couplings, out to 8.2 Å, which take in those of longer bonds. The fit misses the energies by 0.00 meV per spin, where those energies span 1.0 meV per spin.", "All of one atom's couplings add up to: Mn +0.77 meV. In such a sum each counts as positive where it favours this order. In the model, parallel spins lie 1.0 meV per spin above this order, with the structure held.", "In the model this order is stable against every small turn, so no spiral, canting or other order lies lower.", "The order's stiffness depends on distant couplings, which stand in for all longer ones, so the Monte Carlo's figure is rough.", "The magnons are from linear spin-wave theory without anisotropy, and long waves travel at 0.30 km/s in the fastest direction and 0.23 in the slowest. But the long waves depend too much on distant couplings for that to be given as a value.", "The remaining notes are on the crystal's structure and ground state.", "The crystal lies 17 meV per atom above another structure of this formula, one from our own calculations in space group C2/m."]}, "run_times": {"this_property": ["r²SCAN+U single point, 8 runs (spin-polarised): from 12 s (16 atoms, 32 k-points) to 37 s (32 atoms, 16 k-points) on 4 vCPUs (AMD EPYC), summing to 2.6 min.", "r²SCAN+U single point, 2 runs (32 atoms, 16 k-points, spin-polarised): 9 to 12 s each on 16 vCPUs (AMD EPYC).", "UppASD, classical Heisenberg Monte Carlo temperature scan with the model's ground state and spin waves (2 spins and 18 couplings per cell, supercells of some thousands of spins): 19 s on 16 vCPUs (Intel Xeon).", "Together these used 21 vCPU-minutes."]}}